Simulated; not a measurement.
{"formula": "Mg14FeSn", "space_group": "Amm2", "property": "Mössbauer parameters", "of": {"nucleus": "119Sn"}, "method": {"name": "r²SCAN", "program": "dft", "known_error": "In our tests its isomer shifts missed 27 measured ones by 0.12 mm/s on average, and its splittings were typically a quarter off, and too large for tin(II)."}, "notes": ["The parameters are for atoms at rest. Velocities are for the γ ray of 23.87 keV. The splitting has the sign of eQVzz, for the excited level's tabulated quadrupole moment Q of −132 mb (Stone, IAEA, INDC(NDS)-0833, 2021).", "The hyperfine field rests on the calculated magnetic order, leaves out its orbital and dipolar parts, and isn't given as a value. At Sb in Pd₂MnSb it was 15% too large (Phys. Rev. C 13, OSTI 7362589).", "The isomer shift is against CaSnO₃ or SnO₂, from the density at the nucleus by a straight line that is fitted to the measured shifts of 27 sites. How well it ranks similar crystals hasn't been tested.", "Spin–orbit coupling is left out, which can move the gradients at and beside Sn. In our tests it moved some heavy elements' by next to nothing, and Bi's in Bi₂Se₃ by over half.", "The gradients are those of the magnetic state, whose order, uneven filling of the orbitals or slight distortion can give a site a gradient or an asymmetry that the structure's symmetry forbids.", "The remaining notes are on the crystal's structure and ground state.", "r²SCAN puts the magnetic metals Cr, Fe and Co too low in energy beside many of their compounds, so one that has been made can seem unstable, most of all where that element is among its competing phases.", "r²SCAN can give a metal moments that are too large, or that the real one lacks, and can choose the wrong order."], "values": {"sites": {"Sn": {"isomer_shift_mm_per_s": 2.18, "quadrupole_splitting_mm_per_s": 0.14, "Vzz_1e21_V_per_m2": -1.71, "asymmetry": 0.12, "Vzz_axis": "along c", "contact_hyperfine_field_T": null}}}, "structure": {"cell": {"a": 10.142, "b": 6.311, "c": 10.823}, "sites": [["Mg", "2a", 0, 0, 0], ["Mg", "2a", 0, 0, 0.4996], ["Mg", "4c", 0.2475, 0, 0.6701], ["Mg", "4c", 0.2547, 0, 0.1655], ["Mg", "4d", 0, 0.2484, 0.2519], ["Mg", "4e", 0.5, 0.25, 0.746], ["Mg", "8f", 0.2608, 0.2434, 0.9205], ["Fe", "2b", 0.5, 0, 0.9938], ["Sn", "2b", 0.5, 0, 0.5008]], "relaxed_in": "r²SCAN", "starting_structure": "a calculated one from the Alexandria database"}, "ground_state": {"method": "r²SCAN", "program": "dft", "energy_above_hull_meV_per_atom": 100, "magnetic_order": "antiferromagnetic"}, "notes_on_the_results": {"notes": ["At Sn, a coarser mesh of k-points changes the quadrupole splitting by 0.02 mm/s.", "At Sn the calculation gives a contact hyperfine field of size 30.7 T.", "By Löwdin's projections, Sn's valence shell holds 1.83 s and 4.11 p electrons, of which the p orbital along the axis of Vzz holds 1.39 electrons, and the two across it 1.36 each on average. These counts move charge from anions to cations, so they compare only between sites with like neighbours, and to about 0.03 electron. In our tests an imbalance of under 0.2 electron followed the gradient poorly. In a few test crystals an s electron was worth about +3.6 mm/s of shift, and a p electron −0.4."]}, "run_times": {"this_property": ["r²SCAN single point with electric field gradients, 2 runs (32 atoms, spin-polarised): 1.8 min (96 k-points) and 1.8 min (192 k-points) on 16 vCPUs.", "r²SCAN single point (32 atoms, 324 k-points, spin-polarised): 6.1 min on 16 vCPUs (Intel Xeon).", "Together these used 2.6 vCPU-hours."]}}